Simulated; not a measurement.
{"material": "PtSSe on ZrSeS", "family": "stacked monolayers of transition-metal dichalcogenides", "design": {"first": "ZrSeS", "second": "PtSSe"}, "what": "The band offsets of one monolayer on another. The barrier for an electron is the second sheet's conduction edge less the first's, and for a hole the first's valence edge less the second's. Where a sheet's two faces are of different elements, the one named last faces the other sheet. A polar sheet's free structure may be given either way up. No sheet's stability was tested. Structures are Cartesian, in Å.", "method": "Each free sheet is relaxed in r²SCAN+rVV10 within its structure type, after a rough relaxation in PBEsol. Its band edges against the vacuum are HSE06's, with r²SCAN's shift by spin–orbit coupling. A slightly strained common cell, relaxed in r²SCAN+rVV10, adds the dipole that joining makes. It stands for a twisted or incommensurate stack, on which the spacing and binding depend. The sheets' mixing of states and screening of each other are left out, as are excitons, and an alloy is one ordered cell. All is in VASP, without spin polarisation.", "check_against_measurements": {"summary": "Five measured barriers for electrons, all between dichalcogenides of Mo, W or Pt, were missed by 0.07 eV on average, and the difference between two that share a sheet by 0.13 eV, against 0.29 for predicting no change. Three are differences of excitons' energies that neglect their binding, so are probably too small (Baranowski 2017, Catanzaro 2023, Zhao 2024), one is converted from a valence offset (Li 2021, with Goryca 2019's gaps), and the only one from tunnelling spectra was missed by 0.26 eV (Zhang 2025). No polar sheet, no sheet of Zr, Hf or Pd, and no gap or binding energy was checked.", "properties": {"barrier for electrons": {"bar": "missed, with only five measured junctions and four independent changes, where it asks for six of each (their error in a change was 0.13 eV, against 0.29 for predicting none)", "least_change_taken_as_resolved": "0.3 eV"}}, "failed": {"barrier for holes": "an error in a change of 1.12 eV, against a bar of 0.35 and 1.07 for predicting no change, mostly through three doubtful measurements among nine"}}, "caution": "Some of these results are doubtful; see the notes after them.", "first": {"name": "ZrSeS", "formula": "ZrSeS", "structure_type": "octahedra, like CdI₂", "edges_against_the_facing_vacuum_eV": {"r2SCAN": {"valence": -6.17, "conduction": -5.092}, "HSE06": {"valence": -6.421, "conduction": -4.932}, "HSE06_with_spin_orbit_shift": {"valence": -6.305, "conduction": -4.929}}, "edges_in_this_cell's_zone": ["Γ", "M"], "gap_eV": 1.376, "least_direct_gap_eV": 1.981, "vacuum_rise_from_far_to_facing_side_eV": -0.084, "before_relaxing": {"symbols": ["S", "Zr", "Se"], "cell": [[3.6751, 0.0, 0.0], [-1.83755, 3.18273, 0.0], [0.0, 0.0, 17.151943]], "positions": [[-0.0, 2.12182, 7.0], [0.0, 0.0, 8.450097], [1.83755, 1.06091, 10.151943]]}, "relaxed": {"symbols": ["S", "Zr", "Se"], "cell": [[3.73564, 0.0, 0.0], [-1.86782, 3.235159, 0.0], [0.0, 0.0, 17.006284]], "positions": [[-0.0, 2.156773, 7.0], [-0.0, 0.0, 8.38677], [1.86782, 1.078386, 10.006284]]}}, "second": {"name": "PtSSe", "formula": "PtSeS", "structure_type": "octahedra, like CdI₂", "edges_against_the_facing_vacuum_eV": {"r2SCAN": {"valence": -5.9, "conduction": -4.115}, "HSE06": {"valence": -6.179, "conduction": -3.911}, "HSE06_with_spin_orbit_shift": {"valence": -6.042, "conduction": -3.931}}, "edges_in_this_cell's_zone": ["Γ", "0.45 Å⁻¹ from Γ"], "gap_eV": 2.111, "least_direct_gap_eV": 2.29, "vacuum_rise_from_far_to_facing_side_eV": -0.744, "before_relaxing": {"symbols": ["S", "Pt", "Se"], "cell": [[3.4463, 0.0, 0.0], [-1.72315, 2.984583, 0.0], [0.0, 0.0, 16.970596]], "positions": [[-0.0, 1.989722, 7.0], [0.0, 0.0, 8.359818], [1.72315, 0.994861, 9.970596]]}, "relaxed": {"symbols": ["S", "Pt", "Se"], "cell": [[3.606292, 0.0, 0.0], [-1.803146, 3.12314, 0.0], [0.0, 0.0, 16.576884]], "positions": [[-0.0, 2.082093, 7.0], [-0.0, 0.0, 8.224162], [1.803146, 1.041047, 9.576884]]}}, "alignment": "type II, with electrons in ZrSeS and holes in PtSSe, 1.18 eV apart", "barriers_from_first_into_second_eV": {"electron": 0.928, "hole": -0.193}, "stack": {"principal_strains": [[0.0024, 0.0024], [-0.0024, -0.0024]], "spacing_A": 3.386, "rigid_binding_meV_per_A2": 14.24, "rise_of_second_sheet_by_the_dipole_eV": -0.07, "before_relaxing": {"symbols": ["S", "Zr", "Se", "S", "Zr", "Se", "S", "Zr", "Se", "S", "Zr", "Se", "S", "Zr", "Se", "S", "Zr", "Se", "S", "Zr", "Se", "S", "Zr", "Se", "S", "Zr", "Se", "S", "Zr", "Se", "S", "Zr", "Se", "S", "Zr", "Se", "S", "Pt", "Se", "S", "Pt", "Se", "S", "Pt", "Se", "S", "Pt", "Se", "S", "Pt", "Se", "S", "Pt", "Se", "S", "Pt", "Se", "S", "Pt", "Se", "S", "Pt", "Se", "S", "Pt", "Se", "S", "Pt", "Se", "S", "Pt", "Se", "S", "Pt", "Se"], "cell": [[12.97169, 0.0, 0.0], [-6.485846, 11.233813, 0.0], [0.0, 0.0, 22.922168]], "positions": [[-1.080975, 9.361511, 10.006284], [-3.242923, 9.361511, 8.619514], [-2.161949, 7.489209, 7.0], [-1.080974, 5.616907, 10.006284], [-3.242923, 5.616907, 8.619514], [-2.161949, 3.744604, 7.0], [2.161948, 7.489209, 10.006284], [-1e-06, 7.489209, 8.619514], [1.080973, 5.616907, 7.0], [5.40487, 9.361511, 10.006284], [3.242922, 9.361511, 8.619514], [4.323896, 7.489209, 7.0], [2.161948, 3.744604, 10.006284], [-0.0, 3.744604, 8.619514], [1.080974, 1.872302, 7.0], [5.404871, 5.616907, 10.006284], [3.242922, 5.616907, 8.619514], [4.323896, 3.744604, 7.0], [-4.323897, 7.489209, 10.006284], [6.485844, 7.489209, 8.619514], [7.566818, 5.616907, 7.0], [2.161949, 0.0, 10.006284], [0.0, 0.0, 8.619514], [-5.404872, 9.361511, 7.0], [5.404871, 1.872302, 10.006284], [3.242922, 1.872302, 8.619514], [4.323896, 0.0, 7.0], [8.647793, 3.744604, 10.006284], [6.485845, 3.744604, 8.619514], [7.566819, 1.872302, 7.0], [8.647794, 0.0, 10.006284], [6.485845, 0.0, 8.619514], [1.080973, 9.361511, 7.0], [-1.080974, 1.872302, 10.006284], [9.728767, 1.872302, 8.619514], [10.809741, 0.0, 7.0], [9.290401, 1.322186, 15.922168], [10.787134, 2.762418, 14.698006], [8.791489, 3.338511, 13.345284], [6.795845, 3.914605, 15.922168], [8.292578, 5.354837, 14.698006], [6.296933, 5.93093, 13.345284], [5.798023, 0.458047, 15.922168], [7.294756, 1.898279, 14.698006], [5.299111, 2.474372, 13.345284], [4.301289, 6.507023, 15.922168], [5.798022, 7.947255, 14.698006], [3.802377, 8.523348, 13.345284], [3.303467, 3.050465, 15.922168], [4.8002, 4.490697, 14.698006], [2.804555, 5.06679, 13.345284], [-4.180201, 10.827721, 15.922168], [3.802378, 1.034139, 14.698006], [1.806733, 1.610232, 13.345284], [1.806733, 9.099442, 15.922168], [3.303466, 10.539674, 14.698006], [1.307821, 11.115767, 13.345284], [0.808911, 5.642884, 15.922168], [2.305644, 7.083116, 14.698006], [0.309999, 7.659209, 13.345284], [-0.188911, 2.186326, 15.922168], [1.307822, 3.626558, 14.698006], [-0.687823, 4.202651, 13.345284], [5.299111, 9.963581, 15.922168], [0.31, 0.17, 14.698006], [11.286045, 0.746093, 13.345284], [-1.685645, 8.235302, 15.922168], [-0.188912, 9.675534, 14.698006], [-2.184557, 10.251627, 13.345284], [10.288223, 4.778744, 15.922168], [-1.186734, 6.218976, 14.698006], [-3.182379, 6.795069, 13.345284], [7.793667, 7.371163, 15.922168], [-3.68129, 8.811395, 14.698006], [7.294755, 9.387488, 13.345284]]}, "relaxed": {"symbols": ["S", "Zr", "Se", "S", "Zr", "Se", "S", "Zr", "Se", "S", "Zr", "Se", "S", "Zr", "Se", "S", "Zr", "Se", "S", "Zr", "Se", "S", "Zr", "Se", "S", "Zr", "Se", "S", "Zr", "Se", "S", "Zr", "Se", "S", "Zr", "Se", "S", "Pt", "Se", "S", "Pt", "Se", "S", "Pt", "Se", "S", "Pt", "Se", "S", "Pt", "Se", "S", "Pt", "Se", "S", "Pt", "Se", "S", "Pt", "Se", "S", "Pt", "Se", "S", "Pt", "Se", "S", "Pt", "Se", "S", "Pt", "Se", "S", "Pt", "Se"], "cell": [[12.97169, 0.0, 0.0], [-6.485846, 11.233813, 0.0], [0.0, 0.0, 22.97364]], "positions": [[-1.07843, 9.361924, 10.002753], [-3.24334, 9.361204, 8.614694], [-2.162366, 7.489154, 7.00014], [-1.083543, 5.61961, 10.002786], [-3.242324, 5.616285, 8.617282], [10.810352, 3.745153, 7.000167], [2.163738, 7.487682, 10.004269], [-0.000297, 7.488874, 8.615219], [1.081381, 5.616822, 7.000301], [5.406405, 9.363226, 10.004915], [3.242476, 9.361806, 8.614677], [4.323626, 7.489586, 7.000059], [2.160851, 3.741953, 10.00291], [0.00085, 3.744175, 8.614747], [1.081173, 1.871619, 7.000128], [5.400183, 5.615001, 9.997933], [3.243203, 5.617825, 8.618048], [4.323227, 3.744591, 7.000231], [-4.326749, 7.49092, 10.002405], [6.486096, 7.489754, 8.614228], [7.566533, 5.61775, 7.000051], [2.161244, -0.001972, 10.005055], [0.000221, -0.000114, 8.618127], [7.566439, 9.361983, 7.000067], [5.406411, 1.867265, 9.994473], [3.243054, 1.872617, 8.614137], [4.323692, -0.000931, 7.0], [8.647051, 3.748697, 9.992957], [6.486098, 3.745071, 8.612585], [7.566946, 1.871779, 7.000333], [8.65208, 0.000984, 9.997295], [6.484898, -0.000226, 8.616762], [1.081168, 9.361386, 7.000116], [-1.07918, 1.874157, 10.002053], [9.728943, 1.871729, 8.613107], [10.810985, 8.7e-05, 7.000182], [9.289994, 1.321848, 15.972027], [10.787594, 2.761935, 14.74601], [8.792839, 3.335508, 13.394864], [6.794741, 3.914898, 15.973375], [8.292917, 5.355411, 14.746423], [6.301001, 5.932281, 13.389805], [5.796421, 0.45705, 15.972052], [7.294765, 1.897904, 14.746874], [5.298187, 2.477956, 13.393243], [4.299611, 6.508755, 15.972916], [5.797857, 7.948271, 14.743622], [3.801375, 8.522885, 13.384074], [3.304482, 3.051481, 15.971684], [4.799891, 4.491145, 14.746593], [2.80557, 5.069893, 13.385209], [-4.179977, 10.828325, 15.972151], [3.801555, 1.033941, 14.745147], [1.805809, 1.612743, 13.384421], [1.806908, 9.099029, 15.972869], [3.303593, 10.538703, 14.745085], [1.30354, 11.114407, 13.390474], [0.810112, 5.644011, 15.972886], [2.305396, 7.083372, 14.743917], [0.309177, 7.658531, 13.383483], [-0.187787, 2.184521, 15.972238], [1.307386, 3.627072, 14.744207], [-0.687559, 4.200297, 13.385529], [5.297626, 9.965601, 15.972106], [0.310955, 0.169999, 14.743074], [11.284108, 0.742595, 13.385774], [-1.684678, 8.234164, 15.97364], [-0.189575, 9.675518, 14.745272], [-2.186356, 10.253538, 13.385866], [-2.682793, 4.777745, 15.973476], [-1.186454, 6.218127, 14.744894], [-3.178109, 6.792897, 13.385952], [7.793263, 7.371568, 15.97165], [-3.68183, 8.811351, 14.743195], [7.295732, 9.386949, 13.3825]]}}, "notes_on_the_results": {"warnings": ["One barrier is too near zero for this method to settle the type of alignment."]}, "run_times": ["r²SCAN+rVV10 relaxation of a free sheet in VASP, on 9×9 k-points, 2 runs (3 atoms): 334 to 398 s each on 16 vCPUs (AMD EPYC, Intel Xeon).", "r²SCAN and HSE06 bands of a free sheet in VASP, on 12×12 k-points (3 atoms): 125 s on 16 vCPUs (Intel Xeon).", "r²SCAN bands of a free sheet with spin–orbit coupling in VASP, on 24×24 k-points (3 atoms): 272 s on 16 vCPUs (AMD EPYC).", "r²SCAN and HSE06 bands of a free sheet in VASP, on 18×18 k-points (3 atoms): 274 s on 16 vCPUs (AMD EPYC).", "r²SCAN bands of a free sheet with spin–orbit coupling in VASP, on 36×36 k-points (3 atoms): 374 s on 16 vCPUs (Intel Xeon).", "r²SCAN+rVV10 search for the stack's spacing in VASP, on 2×2 k-points (75 atoms): 1,669 s on 60 vCPUs (AMD EPYC).", "r²SCAN+rVV10 relaxation of the stack in VASP, on 2×2 k-points (75 atoms): 5,864 s on 60 vCPUs (Intel Xeon).", "r²SCAN+rVV10 energy and dipole of the stack in VASP, on 2×2 k-points (75 atoms): 1,950 s on 60 vCPUs (Intel Xeon).", "r²SCAN+rVV10 energy and dipole of the stack's lower sheet in VASP, on 2×2 k-points (36 atoms): 581 s on 60 vCPUs (AMD EPYC).", "r²SCAN+rVV10 energy and dipole of the stack's upper sheet in VASP, on 2×2 k-points (39 atoms): 289 s on 60 vCPUs (AMD EPYC)."]}